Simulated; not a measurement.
{"conductor": "Pt (fcc)", "space_group": "Fm-3m (225)", "shape": "a free-standing wire along [110]", "atoms_in_the_bare_cut's_repeat": "Pt23", "nominal_diameter_nm_at_PBEsol's_lattice": 1.26, "series": ["The wires of Pt (fcc) along [110]", "Conductors' bare wires of about 1.25 nm in diameter"], "about": "The ballistic conductance counts the channels that are open along the current, with the atoms at rest. It's the most that this perfect periodic structure could pass, with ideal contacts, and isn't a resistivity: a real line conducts far less once it's longer than a mean free path, and roughness can scatter its surface's states most.", "method": "Plane-wave PAW DFT in VASP, in PBEsol, r²SCAN, RPBE and PBEsol+SOC, at 450 eV, with the datasets Pt, about 11 Å of vacuum and no dipole correction. The structure is PBEsol's, and in r²SCAN and RPBE it's scaled evenly to that method's own bulk volume, without being relaxed again. PBEsol+SOC adds spin–orbit coupling to PBEsol's converged potential, without further self-consistency. The self-consistent run, which gives the work function, has a Gaussian smearing of 0.06 eV, and k-points that span 60 Å or more. In its fixed potential we took the bands and their slopes at 69 k-points in PBEsol, on a mesh that is 3 times as fine near the Fermi level. Our own script then continued each level linearly across its cell of that mesh, found the chemical potential at 300 K, and averaged the number of open channels over the electrons' energies. The bulk's values are calculated likewise, along the same direction. The nominal diameter and cross-section are those of a cylinder that holds the conductor's atoms at the bulk's mean volume for an atom. The excess energy is at 0 K, over as much of the bulk crystal as its atoms make. 1 fΩ m² is 10⁻¹⁵ Ω m², and one quantum is 77.5 µS.", "structure_found_by": "Of the round cuts of about this diameter through the crystal, we took the one that breaks the fewest bonds for its girth, by a count of bonds and not by DFT. It keeps PBEsol's bulk lattice along its axis, in the shortest repeat. PBEsol relaxed all its atoms, both as cut and from a shaken start with no symmetry. The shaken one ended no lower, to within 8 meV, so PBEsol then relaxed the other. Longer repeats and other packings weren't searched, so it needn't be the lowest form, and a real wire might reconstruct or break up. PBEsol's relaxation has 0.1 eV of smearing, and k-points that span 40 Å or more. With those it also tried a start with parallel moments and one with mixed signs. No moment of 0.1 μB stayed that lowers the cell by 3 meV, so the final runs start with no spin. PBEsol was also searched again with its final run's settings, from parallel and mixed moments, and the lowest settled state is taken if it's over 3 meV lower, in that method alone and with no further relaxation.", "tests": "Our sums gave free electrons' exact conductance within 1% in one, two and three dimensions, but they can miscount at a node or a small gap, usually upwards, unless the mesh there is very fine. Several metals' bulk conductances are within about 1% of those that a second code, our DFT code, gave by another method, and CoSi's and CuAl2's within 3%. A finer mesh moved most tested bulks' by at most about 1%. In six wires, of Cu, Ru, Mo, NiAl, CoSi and NbAs, a cutoff of 600 eV, 5 Å more vacuum or denser k-points in the self-consistent run moved r²SCAN's conductance by at most 1.3%, its excess energy by 0.2% and its work function by 0.09 eV (2%). Two other settings matter more. ", "lab_check": "The conductance hasn't been checked against measurements. The work functions missed our check, on 24 clean faces of ten elements, in films of 1.5 nm or more, against Derry, Kern and Worth's recommended values (as arXiv:1902.07811 quotes them). On average r²SCAN's were 0.28 eV (5.9%) off, PBEsol's 0.20 eV (4.2%) and RPBE's 0.41 eV (8.7%), mostly too low, where our mark was 5%. Their changes between faces were 38 to 43% off, against a mark of 35%, though about 89% had the right sign.", "results": {"PBEsol": {"ballistic_conductance_along": {"[110]": {"in_quanta_of_2e2_over_h": 22.8, "per_area_of_the_cross_section_per_fOhm_m2": 1.42, "the_bulk's_per_fOhm_m2": 2.14, "over_the_bulk's": 0.663, "quanta_with_the_chemical_potential_shifted_by_eV": {"-0.2": 21.0, "-0.1": 23.5, "+0.1": 21.7, "+0.2": 21.8}, "conductivity_over_the_bulk's_if_all_states_had_one_lifetime": 0.521}}, "density_of_states_at_the_chemical_potential_per_eV_and_atom_of_the_conductor": 1.59, "the_bulk's_density_of_states": 2.0, "work_function_eV": 5.58, "excess_energy_eV_per_atom": 0.621, "excess_energy_per_nominal_surface_J_m2": 2.09}, "r²SCAN": {"lengths_scaled_by": 1.0068, "ballistic_conductance_along": {"[110]": {"in_quanta_of_2e2_over_h": 22.0, "per_area_of_the_cross_section_per_fOhm_m2": 1.34, "the_bulk's_per_fOhm_m2": 2.03, "over_the_bulk's": 0.661, "quanta_with_the_chemical_potential_shifted_by_eV": {"-0.2": 20.3, "-0.1": 22.7, "+0.1": 19.9, "+0.2": 20.9}, "conductivity_over_the_bulk's_if_all_states_had_one_lifetime": 0.526}}, "density_of_states_at_the_chemical_potential_per_eV_and_atom_of_the_conductor": 1.47, "the_bulk's_density_of_states": 1.97, "work_function_eV": 5.52, "excess_energy_eV_per_atom": 0.569, "excess_energy_per_nominal_surface_J_m2": 1.88}, "RPBE": {"lengths_scaled_by": 1.0189, "ballistic_conductance_along": {"[110]": {"in_quanta_of_2e2_over_h": 22.1, "per_area_of_the_cross_section_per_fOhm_m2": 1.32, "the_bulk's_per_fOhm_m2": 2.01, "over_the_bulk's": 0.657, "quanta_with_the_chemical_potential_shifted_by_eV": {"-0.2": 19.7, "-0.1": 23.0, "+0.1": 20.9, "+0.2": 20.5}, "conductivity_over_the_bulk's_if_all_states_had_one_lifetime": 0.509}}, "density_of_states_at_the_chemical_potential_per_eV_and_atom_of_the_conductor": 1.73, "the_bulk's_density_of_states": 2.21, "work_function_eV": 5.34, "excess_energy_eV_per_atom": 0.445, "excess_energy_per_nominal_surface_J_m2": 1.44}, "PBEsol+SOC": {"ballistic_conductance_along": {"[110]": {"in_quanta_of_2e2_over_h": 20.2, "per_area_of_the_cross_section_per_fOhm_m2": 1.25, "the_bulk's_per_fOhm_m2": 1.76, "over_the_bulk's": 0.71, "quanta_with_the_chemical_potential_shifted_by_eV": {"-0.2": 19.2, "-0.1": 19.7, "+0.1": 18.5, "+0.2": 17.3}, "conductivity_over_the_bulk's_if_all_states_had_one_lifetime": 0.439}}, "density_of_states_at_the_chemical_potential_per_eV_and_atom_of_the_conductor": 1.79, "the_bulk's_density_of_states": 1.74}}, "agreement_on_the_conductance_per_area": {"[110]": {"range_across_methods_as_percent_of_their_mean": 12, "it_is": "below the bulk's in every method"}}, "inside_the_wire": {"about": "In PBEsol. The shares of the conductance along [110] weigh each state by its projections on the atoms' spheres, which favour d orbitals.", "a_bond_joins_atoms_of_the_ideal_cut_within_A": 3.32, "percent_of_the_bulk's_bonds_lost": 20, "mean_change_in_a_bond's_length_percent": -0.9, "widest_distance_across_between_nuclei_A": 11.4, "percent_of_atoms_that_lost_a_bond": 61, "percent_of_the_conductance_on_those": 56}, "structure_in_PBEsol": {"repeat_A": [[2.7698, 0.0, 0.0]], "currents'_directions": {"[110]": [1.0, 0.0, 0.0]}, "atoms_A": [["Pt", 0.0, 5.775, 10.003], ["Pt", 1.385, 6.544, 12.281], ["Pt", 1.385, 8.179, 9.968], ["Pt", 1.385, 3.371, 10.037], ["Pt", 1.385, 5.006, 7.724], ["Pt", 0.0, 4.217, 12.206], ["Pt", 0.0, 7.334, 7.799], ["Pt", 0.0, 8.821, 12.157], ["Pt", 0.0, 2.729, 7.848], ["Pt", 1.385, 4.961, 14.6], ["Pt", 1.385, 6.59, 5.405], ["Pt", 1.385, 9.838, 7.703], ["Pt", 1.385, 1.712, 12.303], ["Pt", 0.0, 7.216, 14.631], ["Pt", 0.0, 10.619, 9.819], ["Pt", 0.0, 0.931, 10.186], ["Pt", 0.0, 4.334, 5.374], ["Pt", 0.0, 2.677, 14.383], ["Pt", 0.0, 8.873, 5.622], ["Pt", 1.385, 11.1, 12.058], ["Pt", 1.385, 9.487, 14.339], ["Pt", 1.385, 0.45, 7.947], ["Pt", 1.385, 2.063, 5.666]]}, "run_times": ["PBEsol relaxation of a bulk crystal, in VASP, 2 runs (1 atoms): 8 to 11 s each on 16 vCPUs (AMD EPYC).", "PBEsol bands of a bulk crystal, in VASP (1 atoms): 111 s on 16 vCPUs (AMD EPYC).", "r²SCAN relaxation of a bulk crystal, in VASP, 2 runs (1 atoms): 14 to 28 s each on 16 vCPUs (AMD EPYC).", "r²SCAN bands of a bulk crystal, in VASP (1 atoms): 319 s on 16 vCPUs (AMD EPYC).", "RPBE relaxation of a bulk crystal, in VASP, 2 runs (1 atoms): 6 to 22 s each on 16 vCPUs (AMD EPYC).", "RPBE bands of a bulk crystal, in VASP (1 atoms): 39 s on 16 vCPUs (AMD EPYC).", "PBEsol bands with spin–orbit coupling of a bulk crystal, in VASP (1 atoms): 564 s on 16 vCPUs (AMD EPYC).", "PBEsol relaxation of a wire, in VASP, 3 runs (23 atoms): 136 to 961 s each on 32 vCPUs (AMD EPYC, Intel Xeon).", "PBEsol single point of a wire, in VASP, 4 runs (23 atoms): 337 to 868 s each on 32 vCPUs (AMD EPYC, Intel Xeon).", "PBEsol bands of a wire, in VASP (23 atoms): 1,124 s on 32 vCPUs (AMD EPYC).", "PBEsol single point of a bulk crystal, in VASP (1 atoms): 15 s on 16 vCPUs (Intel Xeon).", "r²SCAN bands of a wire, in VASP (23 atoms): 1,449 s on 32 vCPUs (AMD EPYC).", "r²SCAN single point of a bulk crystal, in VASP (1 atoms): 51 s on 16 vCPUs (AMD EPYC).", "RPBE bands of a wire, in VASP (23 atoms): 799 s on 32 vCPUs (AMD EPYC).", "RPBE single point of a bulk crystal, in VASP (1 atoms): 38 s on 16 vCPUs (AMD EPYC).", "PBEsol bands with spin–orbit coupling of a wire, in VASP (23 atoms): 4,046 s on 32 vCPUs (AMD EPYC)."]}